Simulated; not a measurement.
{"formula": "EuCu3Fe4O12", "space_group": "Im-3", "property": "altermagnetism and spin splitting", "method": {"name": "r²SCAN+U (U = 3 eV on Cu and 2.5 eV on Fe)", "program": "dft", "known_error": "Its classing of a given order agreed with a second analysis for all 137 antiferromagnets in our tests, so it is as sure as the calculated order and structure."}, "notes": ["These values belong to the calculated collinear order, which may well not be the real one, and another order would have others.", "The remaining notes are on the crystal's structure and ground state.", "The measured crystal that matches it was made under high pressure, and may be only metastable at normal pressure.", "r²SCAN puts Eu's filled 4f levels too high, which narrows the gap of a compound of divalent Eu or closes it, and its volume can be 5% too small. It also binds trivalent Eu too weakly, by about 0.6 eV for each Eu atom beyond its usual error, in our test against measurement.", "Beside the open 4f shell of trivalent Ce, Eu or Yb, the gap in r²SCAN+U usually opens at the 4f levels, and was 4 to 8 times too narrow in our tests on five oxides.", "r²SCAN+U can choose the wrong magnetic order, or give one to a crystal that really has none."], "caution": "The crystal's structure or ground state is in some doubt; see the notes after the results.", "structure": {"cell": {"a": 7.389}, "sites": [["Eu", "2a", 0, 0, 0], ["Cu", "6b", 0, 0.5, 0.5], ["Fe", "8c", 0.25, 0.25, 0.25], ["O", "24g", 0, 0.1664, 0.31]], "relaxed_in": "r²SCAN+U (U = 3 eV on Cu and 2.5 eV on Fe)", "starting_structure": "a measured one from the Crystallography Open Database"}, "values": {"is_altermagnet": false, "largest_spin_moment_within_a_sphere_μB": 6.1}, "ground_state": {"method": "r²SCAN+U", "program": "dft", "energy_above_hull_meV_per_atom": 32, "magnetic_order": "antiferromagnetic", "kind_of_order_is_decided_in_this_method": false}, "notes_on_the_results": {"notes": ["In the calculated order, Fe spins are opposed in all of the Fe–Fe pairs at 3.69 Å and in none at 5.23 Å. In the calculated order, Eu spins are opposed in all of the Eu–Eu pairs at 6.40 Å and in none at 7.39 Å. The real crystal's pattern can be another.", "It isn't an altermagnet, since a translation takes one spin's atoms to the other's, which makes the two spins' bands the same at every k-point. None of the orders that were searched is one.", "The remaining notes are on the crystal's structure and ground state.", "Its Eu has a moment of about 6 μB, which marks it as trivalent, or nearly so. The real trivalent ion has no moment in its ground state, since its orbital moment, which is left out here, cancels its spin. r²SCAN+U also puts its one empty majority-spin 4f level at or just above the Fermi level, which closes any real gap or makes it far too narrow.", "The magnetic order is undecided, since the states that were compared may fill their orbitals differently.", "A distortion to a lower symmetry shifts atoms by up to 0.02 Å, which is averaged out in the structure that is given."]}}